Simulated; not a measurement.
{"formula": "Ga2GeO5", "space_group": "Cmcm", "property": "lattice thermal conductivity", "of": {"temperature_K": 300}, "method": {"name": "the phonons' Boltzmann equation with three-phonon, four-phonon and isotope scattering, and wave-like tunnelling between branches, on forces from r²SCAN", "program": "The DFT code, phono3py 4.13 and FourPhonon 1.3, with our own scripts for the force constants", "known_error": "In our test of r²SCAN near 300 K on 7 crystals with such strongly damped phonons, it was typically a factor of 1.4 from the measured value, and mostly too low."}, "notes": ["The crystal is taken as perfectly ordered, and any mixing of its elements on one kind of site, as in a solid solution, would usually lower the conductivity, and greatly if their masses differ widely.", "The conductivity is a mean over directions, for the perfect lattice as it is at 0 K, whether or not that survives to this temperature.", "The force constants were fitted to the forces in 86 randomly displaced supercells, with Born charges found by perturbation theory with r²SCAN.", "The strongest bonds set the cubic forces' share, which says little of a loosely held atom.", "The carriers' medians are weighted by the heat that each mode carries, and that of the free path needn't be the product of the other two. These medians follow whichever modes still carry the heat, so more scattering can raise them.", "Branches are counted from the lowest at each wavevector.", "The phonons' mesh has 550 wavevectors, and a listed mode's share of the heat is that of all its equivalent wavevectors together. The modes nearest Γ also stand for the longer waves that the mesh misses, so their shares, and those of the lowest frequencies, depend on the mesh. The four-phonon rates are sampled at random, so the lifetime and share of a mode that is scattered mostly that way can be far off.", "Tunnelling between branches is in the conductivity, and is left out of the shares of the heat and of the medians.", "An element's sites are numbered in the order in which the structure lists them.", "Wavevectors q are in the reciprocal axes of the conventional cell.", "The remaining notes are on the crystal's structure and ground state.", "The gap in r²SCAN is typically 20 to 30% too narrow, by our tests."], "caution": "Some of these results are doubtful; see the notes after them.", "values": {"conductivity_W_per_m_K": 4.4, "conductivity_by_axis_W_per_m_K": {"a": 3.9, "b": 4.3, "c": 4.9}, "isotopically_pure_conductivity_W_per_m_K": 4.4, "conductivity_in_100_nm_grains_W_per_m_K": 3.3, "conductivity_by_axis_within_one_100_nm_grain_W_per_m_K": {"a": 3.2, "b": 2.7, "c": 3.9}, "frequency_below_which_heat_is_carried_in_100_nm_grains_cm-1": {"50%": 109, "90%": 377}, "percent_of_heat_by_the_lowest_three_branches_in_100_nm_grains": 48, "lattice_thermal_diffusivity_mm2_per_s": 1.5, "isochoric_heat_capacity_MJ_per_m3_K": 2.82, "heat_carriers": {"median_free_path_nm": 20, "median_speed_km_per_s": 3.3, "median_lifetime_ps": 3.7, "percent_of_heat_capacity_that_carries_half_the_heat": 0.54}, "frequency_below_which_heat_is_carried_cm-1": {"50%": 72, "90%": 294}, "percent_of_heat_by_frequency_cm-1": {"0 to 50": 31, "50 to 100": 31, "100 to 150": 11, "150 to 200": 7, "200 to 250": 5, "250 to 300": 5, "300 to 350": 2, "350 to 400": 1, "400 to 450": 1, "450 to 500": 1, "over 500": 4}, "percent_of_heat_by_branch": {"1": 33, "2": 16, "3": 13, "4": 5, "5": 2, "6": 2, "7 to 48": 28}, "modes_that_carry_the_most_heat": [{"branch": 1, "at": "q = (0, 1/5, 0)", "equivalent_wavevectors": 2, "frequency_cm-1": 23, "speed_km_per_s": 3.3, "lifetime_ps": 220, "percent_of_heat": 9.8}, {"branch": 1, "at": "q = (1/11, 0, 0)", "equivalent_wavevectors": 2, "frequency_cm-1": 28, "speed_km_per_s": 3.5, "lifetime_ps": 84, "percent_of_heat": 5.4}, {"branch": 1, "at": "q = (0, 1/5, 1/5)", "equivalent_wavevectors": 4, "frequency_cm-1": 39, "speed_km_per_s": 4.1, "lifetime_ps": 37, "percent_of_heat": 4.5}, {"branch": 2, "at": "q = (0, 0, 1/5)", "equivalent_wavevectors": 2, "frequency_cm-1": 32, "speed_km_per_s": 4.5, "lifetime_ps": 34, "percent_of_heat": 2.9}, {"branch": 2, "at": "q = (1/11, 1/5, 1/5)", "equivalent_wavevectors": 8, "frequency_cm-1": 54, "speed_km_per_s": 4.0, "lifetime_ps": 11, "percent_of_heat": 2.5}, {"branch": 3, "at": "q = (0, 1/5, 0)", "equivalent_wavevectors": 2, "frequency_cm-1": 52, "speed_km_per_s": 7.5, "lifetime_ps": 10, "percent_of_heat": 2.3}, {"branch": 1, "at": "q = (0, 2/5, 1/5)", "equivalent_wavevectors": 4, "frequency_cm-1": 54, "speed_km_per_s": 3.4, "lifetime_ps": 30, "percent_of_heat": 2.2}, {"branch": 3, "at": "q = (1/11, 0, 1/5)", "equivalent_wavevectors": 4, "frequency_cm-1": 86, "speed_km_per_s": 7.6, "lifetime_ps": 3.3, "percent_of_heat": 1.6}], "heat_capacity_weighted_anharmonic_linewidth_percent_of_frequency": 5.8, "cubic_forces_at_classical_thermal_displacements_percent_of_harmonic": 13, "four_phonon_percent_of_heat_carrying_phonons_scattering": 20, "tunnelling_percent_of_conductivity": 18}, "structure": {"cell": {"a": 3.65, "b": 9.767, "c": 9.594}, "sites": [["Ga", "8f", 0, 0.133, 0.0678], ["Ge", "4c", 0, 0.8149, 0.25], ["O", "4c", 0, 0.2566, 0.25], ["O", "8f", 0, 0.0549, 0.6157], ["O", "8f", 0, 0.3112, 0.589]], "relaxed_in": "r²SCAN", "starting_structure": "a calculated one from the Alexandria database"}, "ground_state": {"method": "r²SCAN", "program": "dft", "energy_above_hull_meV_per_atom": 56, "magnetic_order": "none"}, "notes_on_the_results": {"notes": ["The conductivity would be 30% higher without four-phonon scattering, and unchanged in the relaxation-time approximation.", "Our own correction for the longest sound waves, which phono3py's mesh samples poorly, gives 13% of the conductivity.", "The grains' walls are taken to scatter every phonon. The conductivity in grains includes 0.80 W/(m K) of tunnelling, which was calculated again with the walls' scattering added to the modes' widths. The values by axis within one grain include tunnelling.", "Tunnelling isn't calculated again for the mean values without four-phonon scattering and with one isotope of each element, but is held at 0.80 W/(m K).", "By the fitted force constants, the lowest optical mode at Γ is 90 cm⁻¹, with 71% of its kinetic energy on O (56% on O3 and 11% on O2) and 29% on Ga; and the lowest mode of the waves that double the cell, at q = (0, 0, 1/2), is 59 cm⁻¹, moving the atoms mostly along b, with 49% of its kinetic energy on Ga, 26% on O (12% on O3 and 10% on O2) and 25% on Ge. A mode can be low because its atoms are heavy, so these shares needn't show which atom is held most loosely.", "At 300 K its phonons are strongly damped. Heat then also shifts their frequencies, which is left out, and can change the value by a third or more.", "A separate calculation of its harmonic spectrum, by frozen waves, found no imaginary mode at its own wavevectors."]}, "run_times": {"this_property": ["Drawing of randomly displaced supercells: 2 s on 4 vCPUs (AMD EPYC).", "r²SCAN single point, 80 runs: from 8 s (48 atoms, 12 k-points) to 21 s (64 atoms, 2×2×2 k-mesh) on 16 vCPUs (AMD EPYC), summing to 16 min.", "r²SCAN single point, 10 runs: from 22 s to 35 s (both of those: 64 atoms, 6 k-points) on 4 vCPUs, summing to 4.6 min.", "r²SCAN DFPT permittivity and Born charges with their ground state (16 atoms, 81 k-points, further k-points of its own for the field's response): 11 s on 16 vCPUs (AMD EPYC).", "phono3py and FourPhonon, phonon Boltzmann transport with three-phonon scattering and randomly sampled four-phonon processes, after a fit of force constants to given forces (16 atoms, 550 three-phonon q-points): 3.5 min on 16 vCPUs (AMD EPYC).", "Together these used 5.5 vCPU-hours."]}}